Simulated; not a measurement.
{"formula": "K2Zn3(SeO3)4", "space_group": "C2/c", "property": "surface energy and band edges", "of": {"face": "(1 1 0)", "termination": "O, with half a plane of O at 0.14 Å and Se at 0.72 Å beneath it as cut"}, "method": {"name": "r²SCAN on a slab", "program": "dft"}, "notes": ["The cut isn't flat, but goes round some atoms.", "The cut breaks 6.1 K–O (2.81 to 3.01 Å) and 4.1 Zn–O (1.97 Å) bonds per nm², for the two new faces together.", "The slab is bare and stoichiometric. A learned potential (PET-OMat) chose its cut and starting positions, from which r²SCAN relaxed it, with its middle held.", "The remaining notes are on the crystal's structure and ground state.", "The gap in r²SCAN is typically 20 to 30% too narrow, by our tests."], "caution": "Some of these results are doubtful; see the notes after them.", "structure": {"cell": {"a": 11.438, "b": 8.662, "c": 13.706, "beta": 93.16}, "sites": [["K", "8f", 0.2115, 0.01, 0.4812], ["Zn", "4e", 0, 0.005, 0.25], ["Zn", "8f", 0.0264, 0.3484, 0.3989], ["Se", "8f", 0.0204, 0.3025, 0.6308], ["Se", "8f", 0.1975, 0.216, 0.2208], ["O", "8f", 0.0645, 0.1452, 0.8549], ["O", "8f", 0.082, 0.4363, 0.9073], ["O", "8f", 0.0872, 0.2669, 0.5246], ["O", "8f", 0.1131, 0.2021, 0.3215], ["O", "8f", 0.1353, 0.3629, 0.1526], ["O", "8f", 0.1386, 0.0569, 0.166]], "relaxed_in": "r²SCAN", "starting_structure": "a calculated one from the Materials Project", "slab": {"atoms": 84, "thickness_A": 13.8, "surface_cell": {"a": 7.17, "b": 13.71, "gamma": 92.5}}}, "values": {"surface_energy_J_per_m2": null, "ionisation_energy_eV": null, "electron_affinity_eV": null}, "ground_state": {"method": "r²SCAN", "program": "dft", "energy_above_hull_meV_per_atom": 0, "magnetic_order": "none"}, "notes_on_the_results": {"notes": ["More than 3.5 Å below the face, neighbouring atoms move 0.6 Å against each other as the slab relaxes, so it may no longer be a piece of this crystal. So its figures are unreliable, and none is given as a value."], "on_the_method": {"known_error": "None applies, since it gives no value."}}, "run_times": {"this_property": ["The learned potential PET-OMat, first guess at the structure, which DFT may not use (42 atoms): 20 s on 4 vCPUs (AMD EPYC).", "The learned potential PET-OMat, screening and relaxations of candidate slabs, 4 runs: from 2.7 min (at most 128 atoms, 1 face) to 14 min (at most 128 atoms, 12 faces) on 16 vCPUs, summing to 27 min.", "r²SCAN relaxation in a fixed cell, 4 runs (cell with vacuum): from 81 s (84 atoms, 4 k-points, 8 steps) to 2.2 min (126 atoms, 4 k-points, 8 steps) on 16 vCPUs (Intel Xeon), summing to 7.1 min.", "r²SCAN single point, 8 runs: from 14 s (42 atoms, 24 k-points) to 2.0 min (126 atoms, 6 k-points, cell with vacuum) on 16 vCPUs (Intel Xeon), summing to 5.9 min.", "r²SCAN single point with band energies, 2 runs: 12 s (42 atoms, 16 k-points, bands at 1 k-point) and 6.1 min (126 atoms, 6 k-points, bands at 14 k-points, cell with vacuum) on 16 vCPUs (Intel Xeon).", "r²SCAN single point with band energies (42 atoms, 9 k-points, bands at 1 k-point): 27 s on 4 vCPUs (Intel Xeon).", "HSE06 single point with band energies (42 atoms, 9 k-points, bands at 3 k-points): 29 s on 16 vCPUs (Intel Xeon).", "HSE06 single point (84 atoms, 2 k-points, cell with vacuum): 2.1 min on 16 vCPUs (Intel Xeon).", "Together these used 13 vCPU-hours.", "These runs were for 3 cuts of its faces together."]}}